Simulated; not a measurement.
{"formula": "Li(NH3)B3H8", "space_group": "Cc", "property": "Seebeck coefficient against doping and temperature", "of": {"carriers": "holes"}, "method": {"name": "Boltzmann equation at a constant relaxation time, on HSE06's bands with spin–orbit coupling, as our own script fitted them to its levels and r²SCAN's", "program": "The DFT code and BoltzTraP2 26.3.1", "known_error": "In our only tests with gaps over 1 eV in r²SCAN, on three oxides and TiCoSb, whose gaps reach 2.2 eV, it fell short of all 14 measured coefficients, typically by a third."}, "notes": ["BoltzTraP2 interpolated the bands from 200 k-points that symmetry leaves distinct, and misses further points near the edges by about 1 meV.", "Each mass is that of one parabolic band with as many holes and the same conductivity or Seebeck coefficient.", "The values without an axis are for grains of all orientations side by side. In so low a symmetry the axes are the conductivity's principal ones, which are found anew at each doping and temperature.", "While one sign of carrier conducts, the coefficient depends on how the relaxation time changes with energy, and not on its length. The second set of values has scattering in proportion to the density of states, which in doped crystals missed measurements by more, nearly always falling short, and sometimes had the wrong sign.", "Doping only moves the Fermi level in the static crystal's bands, which is crude at 10²¹ per cm³. Phonon drag and polarons are left out, and whether the crystal can be so doped or so heated isn't calculated.", "The remaining notes are on the crystal's structure and ground state.", "The gap in r²SCAN+rVV10 is typically 20 to 30% too narrow, by our tests."], "caution": "Some of these results are doubtful; see the notes after them.", "values": {"net_doping_per_cm3": [1e+18, 1e+19, 1e+20, 1e+21], "seebeck_coefficient_microvolt_per_K": {"300 K": [760, 562, 363, 163], "600 K": [800, 602, 403, 202], "900 K": [836, 637, 439, 241]}, "seebeck_coefficient_with_scattering_by_density_of_states_microvolt_per_K": {"300 K": [736, 538, 341, 154], "600 K": [807, 609, 411, 216], "900 K": [877, 678, 481, 288]}, "seebeck_coefficient_by_axis_microvolt_per_K": {"best conducting": {"300 K": [764, 566, 367, 167], "600 K": [800, 601, 402, 201], "900 K": [822, 624, 425, 225]}, "second": {"300 K": [738, 540, 341, 139], "600 K": [775, 576, 377, 174], "900 K": [904, 706, 507, 311]}, "third": {"300 K": [786, 588, 389, 187], "600 K": [836, 638, 440, 242], "900 K": [801, 603, 404, 204]}}, "conductivity_over_relaxation_time_1e18_per_ohm_m_s": {"300 K": [0.0038, 0.038, 0.37, 3.4], "600 K": [0.0024, 0.024, 0.24, 2.2], "900 K": [0.0018, 0.018, 0.18, 1.7]}, "conductivity_over_relaxation_time_by_axis_1e18_per_ohm_m_s": {"best conducting": {"300 K": [0.0066, 0.066, 0.65, 6.0], "600 K": [0.0043, 0.043, 0.43, 3.9], "900 K": [0.0031, 0.031, 0.31, 2.9]}, "second": {"300 K": [0.0032, 0.031, 0.31, 2.6], "600 K": [0.0017, 0.017, 0.16, 1.4], "900 K": [0.0012, 0.012, 0.12, 1.1]}, "third": {"300 K": [0.0015, 0.015, 0.15, 1.5], "600 K": [0.0012, 0.012, 0.12, 1.2], "900 K": [0.0011, 0.011, 0.11, 0.96]}}, "fermi_level_below_the_valence_band_top_eV": {"300 K": [-0.18, -0.12, -0.06, 0.01], "600 K": [-0.4, -0.29, -0.17, -0.04], "900 K": [-0.64, -0.46, -0.28, -0.1]}, "conductivity_mass_in_electron_masses": {"300 K": [7.5, 7.5, 7.6, 8.4], "600 K": [12, 12, 12, 13], "900 K": [16, 16, 16, 17]}, "seebeck_mass_in_electron_masses": {"300 K": [7.9, 7.9, 7.8, 6.9], "600 K": [5.4, 5.4, 5.3, 4.9], "900 K": [4.7, 4.7, 4.7, 4.5]}, "highest_power_factor_over_relaxation_time_1e10_W_per_m_K2_s": {"300 K": 9.2, "600 K": 8.9, "900 K": 9.6}, "doping_at_that_power_factor_per_cm3": {"300 K": 7e+20, "600 K": 1e+21, "900 K": 1e+21}, "seebeck_coefficient_at_that_power_factor_microvolt_per_K": {"300 K": 190, "600 K": 202, "900 K": 241}, "gap_of_these_bands_eV": 7.4}, "structure": {"cell": {"a": 8.288, "b": 8.709, "c": 7.927, "beta": 109.76}, "sites": [["Li", "4a", 0, 0.1104, 0], ["B", "4a", 0.0521, 0.2383, 0.6235], ["B", "4a", 0.1317, 0.0704, 0.7589], ["B", "4a", 0.4072, 0.4011, 0.1602], ["N", "4a", 0.477, 0.1698, 0.5581], ["H", "4a", 0.065, 0.2408, 0.4767], ["H", "4a", 0.067, 0.3591, 0.6999], ["H", "4a", -0.0022, 0.3496, 0.1901], ["H", "4a", 0.1864, 0.0414, 0.2055], ["H", "4a", 0.1858, 0.0771, 0.9204], ["H", "4a", 0.2177, 0.1772, 0.7226], ["H", "4a", 0.332, 0.5063, 0.5473], ["H", "4a", 0.3339, 0.382, 0.2667], ["H", "4a", 0.3604, 0.1234, 0.4909], ["H", "4a", 0.3703, 0.2771, 0.0727], ["H", "4a", 0.5637, 0.1026, 0.528]], "relaxed_in": "r²SCAN+rVV10", "starting_structure": "a measured one from the Crystallography Open Database"}, "ground_state": {"method": "r²SCAN+rVV10", "program": "dft", "energy_above_hull_meV_per_atom": 78, "magnetic_order": "none"}, "notes_on_the_results": {"notes": ["The holes are so heavy that they may hop rather than move in bands, which the calculation assumes.", "The bands are r²SCAN's, corrected by a fit to HSE06's own levels at 56 k-points. Near the edges the fit misses a point that is left out of it by about 4 meV, on average.", "The bands have a gap of 7.40 eV, against a gap of 6.62 eV in r²SCAN with spin–orbit coupling.", "Within 0.3 eV of their top, the valence bands have maxima at the zone-boundary point k = (0.5, 0.5, −0.5) (2 valleys) and at the zone-boundary point k = (0.5, 0.5, 0) (one valley, 0.24 eV lower). Here k is in the reciprocal axes of the conventional cell. Valleys with a barrier of under 15 meV between them count as one.", "The highest power factor is sought among the dopings of 10¹⁷ to 10²¹ per cm³ that give the coefficient the carriers' own sign, and leave the Fermi level within 0.5 eV of the gap. At 600 and 900 K it is still rising at one of those limits.", "The remaining notes are on the crystal's structure and ground state.", "Its volume ends 11% smaller than in the measured structure from which it began. The calculation leaves out thermal and zero-point expansion."]}, "run_times": {"this_property": ["r²SCAN single point (32 atoms, 45 k-points): 11 s on 4 vCPUs (AMD EPYC).", "r²SCAN single point (32 atoms, 144 k-points): 9 s on 16 vCPUs (AMD EPYC).", "r²SCAN single point with band energies, 2 runs (32 atoms, 45 k-points): 7 s (bands at 54 k-points) and 13 s (bands at 106 k-points) on 16 vCPUs (AMD EPYC).", "r²SCAN+SOC single point with band energies, 5 runs (32 atoms, 45 k-points): from 10 s (bands at 7 k-points) to 44 s (bands at 177 k-points) on 16 vCPUs (AMD EPYC), summing to 95 s.", "Gaussian-process model of a hybrid's correction to the bands, 3 runs: 1 to 2 s each on 4 vCPUs (AMD EPYC), summing to 5 s.", "HSE06+SOC single point with band energies, 2 runs (32 atoms, 18 k-points, light settings): 1.9 min (bands at 28 k-points) and 3.6 min (bands at 20 k-points) on 16 vCPUs.", "BoltzTraP2, band interpolation and Boltzmann transport (32 atoms, 13 bands, 200 irreducible k-points): 5 s on 4 vCPUs (AMD EPYC).", "BoltzTraP2, band interpolation and search for valleys (32 atoms, 13 bands, 200 irreducible k-points): 2 s on 4 vCPUs (AMD EPYC).", "Together these used 2.0 vCPU-hours."]}}